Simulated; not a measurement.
{"formula": "LiSrB3S6", "space_group": "Cc", "property": "second-order optical susceptibility", "method": {"name": "r²SCAN perturbation theory to third order, for the electrons at low frequency with the ions held", "program": "The DFT code, with our own scripts for the figures over directions", "known_error": "In our tests on 17 crystals with gaps over 1.5 eV in r²SCAN, a main entry was typically 15% from the one measured with infrared light and at worst 3 times it, in NaNO₂, and small entries were far rougher."}, "notes": ["The response has local fields but no excitons, and keeps r²SCAN's own gap, which is about 3.3 eV on its k-mesh, though a mesh can miss the band edges.", "d is half of χ⁽²⁾, in Voigt's notation with x along a, y along b and z normal to both. Symmetry, and Kleinman's at low frequency, gives the entries that aren't listed, and all change sign in the inverted crystal.", "A powder's d is Kurtz and Perry's root mean square over orientations, which ignores phase matching. The largest d is a size, without its sign.", "The remaining notes are on the crystal's structure and ground state.", "The gap in r²SCAN is typically 20 to 30% too narrow, by our tests."], "values": {"powder_d_pm_per_V": 3.19, "largest_d_with_pump_and_harmonic_polarised_alike_pm_per_V": 4.86, "light_polarised_for_that_d": "at θ = 80° from z and φ = 120° from x", "d_pm_per_V": {"d12": 4.53, "d11": -3.6, "d32": -1.35, "d33": 1.32, "d31": 0.84, "d13": 0.31}, "refractive_indices_for_light_polarised": {"at θ = 14° from z and φ = 180° from x": 1.765, "along b": 2.128, "at θ = 76° from z and φ = 0° from x": 2.136}, "miller_ratio_pm_per_V": 0.11}, "structure": {"cell": {"a": 15.004, "b": 8.747, "c": 7.938, "beta": 116.83}, "sites": [["Li", "4a", 0, 0.1065, 0], ["Sr", "4a", 0.1612, 0.3802, 0.4601], ["B", "4a", 0.2007, 0.0387, 0.8903], ["B", "4a", 0.3268, 0.3201, 0.9063], ["B", "4a", 0.4226, 0.0068, 0.9948], ["S", "4a", 0.0296, 0.392, 0.0381], ["S", "4a", 0.0872, 0.0488, 0.3564], ["S", "4a", 0.2043, 0.246, 0.8622], ["S", "4a", 0.3058, 0.0892, 0.4465], ["S", "4a", 0.3235, 0.4839, 0.343], ["S", "4a", 0.4422, 0.212, -0.0025]], "relaxed_in": "r²SCAN", "starting_structure": "a measured one from the Crystallography Open Database"}, "ground_state": {"method": "r²SCAN", "program": "dft", "energy_above_hull_meV_per_atom": 0, "magnetic_order": "none"}, "notes_on_the_results": {"notes": ["Miller's ratio is the powder's d over the cube of the mean linear susceptibility. The run bounds its own numerical error at 0.01 pm/V in an entry of d."]}, "run_times": {"this_property": ["r²SCAN DFPT Raman tensors and χ⁽²⁾ with their ground state (22 atoms, 2×2×2 k-mesh, 3×3×3 k-mesh for the density and further k-points of its own for the field's response): 93 s on 16 vCPUs (AMD EPYC)."]}}